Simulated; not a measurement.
{"guest": "Ta", "face": "CoAl(110)", "about": "Ta in place of Co, from the face inwards. That bears on whether it gathers at the face of a growing film of CoAl, or is buried in it. The face was cut from the crystal with a = 2.84 Å, with Al and Co outermost. It's the face that NiAl and RhAl have lowest in rev-vdW-DF2, and its surface energy is 5% above that of CoAl's own lowest, (210), at the middle of the film's range of chemical potentials. In r²SCAN+rVV10 a thinner clean slab has a lower magnetic state, which isn't used.", "method": "Plane-wave PAW DFT in VASP 6.6.1, with its usual datasets at 450 eV. rev-vdW-DF2 made the structures, from the proposals of the learned potential PET-MAD. RPBE, BEEF-vdW and r²SCAN+rVV10 are single points on those, with all lengths scaled to each one's own lattice. The face is an ideal one, in a small cell with no other defect, and energies are electronic unless they say otherwise. The slab is Al36Co36, 10.1 Å thick with its lowest 24 atoms held, in a cell of 0.68 nm² by 23.5 Å. Its k-mesh is 3×3 for structures and 4×4 shifted for energies, which are extrapolated from a Gaussian smearing of 0.2 eV, and have a dipole correction. The slab's runs have no spin, and each state was tested for a magnet from one start in rev-vdW-DF2. Against rev-vdW-DF2's, lengths are +1.3% in RPBE, +0.7% in BEEF-vdW, -0.7% in r²SCAN+rVV10. The guest is counted from solid Ta, and the atom that it replaces from ferromagnetic solid Co, which needn't be in equilibrium with this compound.", "search": "One Co atom was replaced in each of 3 of its planes. At each site, PET-MAD relaxed 32 starts up to 1.5 Å off the site, and DFT the lowest one or two that stayed within 2.4 Å of it and left the other atoms on theirs. Any structure in which whole planes of the film had slid was set aside, even if lower, since these values are for the unfaulted film. The guest may be lower between the atoms, on top of the face, or where a neighbour has filled the site, none of which is sought here, and nor is any barrier.", "known_errors": ["Our check against measurements, mostly quoted ones, had only lone atoms in pure metals, with no halogen and only two on a lattice site. It added the interstitials' zero-point energies. For the deepest H's energy against the enthalpy of solution in the bulk, in 14 cases (H), rev-vdW-DF2 was off by a mean 0.11 eV (24% of their mean size), and by 21% in the changes between them, which met our mark. The first figure is 42% in RPBE, 52% in BEEF-vdW and 23% in r²SCAN+rVV10. For the face's state against the deepest, beside the enthalpy of segregation, in 15 cases (C, S, Si and H), rev-vdW-DF2 was off by a mean 0.29 eV (23% of their mean size), and by 56% in the changes between them, which missed our mark. The first figure is 25% in RPBE, 25% in BEEF-vdW and 30% in r²SCAN+rVV10. Those on a lattice site were off by 0.70 eV (50%) and 0.75 eV (79%), against measurements that we had marked beforehand as weak.", "In random samples, the differences between a case's states and tops moved by a mean 0.01 eV (1% of their mean size) and at most 0.10 eV, in 174 cases, with two more k-points each way in rev-vdW-DF2. Lone atoms' formation energies then moved by a mean 0.01 eV (1% of their mean size) and at most 0.14 eV, in 171 cases. The Bader charges' grid wasn't tested.", "Our DFT code, a second code with its own datasets, differed on the energies between states and tops by a mean 0.02 eV (1% of their mean size) and at most 0.14 eV, in 122 cases, and in r²SCAN+rVV10 by a mean 0.02 eV (1% of their mean size) and at most 0.15 eV, in 122 cases. It didn't repeat the formation energies.", "On lattice sites, a larger slab moved those differences in rev-vdW-DF2 by a mean 0.11 eV (13% of their mean size) and at most 0.53 eV, in 18 cases, and the formation energies by a mean 0.09 eV (5% of their mean size) and at most 0.59 eV, in 20 cases.", "Between the atoms, a larger slab moved those differences in rev-vdW-DF2 by a mean 0.08 eV (4% of their mean size) and at most 0.37 eV, in 9 cases, and the formation energies by a mean 0.05 eV (4% of their mean size) and at most 0.20 eV, in 9 cases.", "With three times the starts, on the same potential, 1 of 119 states and 1 of 15 tops were new or over 0.05 eV lower."], "sites": [{"site_under_the_outermost_atoms_Å": 0.2, "the_guest_lies": "in the site", "formation_energy_eV": {"rev-vdW-DF2": 1.51, "RPBE": 1.47, "BEEF-vdW": 1.62, "r²SCAN+rVV10": 1.45, "range": "0.17 eV, 11% of their mean size", "signs": "agree"}, "energy_over_that_at_4.1_Å_eV": {"rev-vdW-DF2": -1.34, "RPBE": -1.16, "BEEF-vdW": -1.17, "r²SCAN+rVV10": -1.68, "range": "0.52 eV, 39% of their mean size", "signs": "agree"}, "in_rev-vdW-DF2": {"move_off_the_site_Å": 0.11, "height_over_the_clean_face's_outermost_atoms_Å": -0.09, "nearest_neighbours_Å": {"Co": [2.6, 2.61, 2.69, 2.69], "Al": [2.65, 2.65, 2.68, 2.68, 2.72, 2.72]}, "bader_charge_e": 0.13, "largest_move_of_a_film_atom_Å": 0.32, "it_and_its_neighbours_Å": "Ta 0.00 0.00 -0.09; Co -0.89 2.45 -0.20; Co 0.89 -2.45 -0.20; Al 0.50 -1.41 -2.27; Al -0.50 1.41 -2.27; Al -1.50 -2.20 0.24; Al 1.50 2.20 0.24; Co -1.79 -0.63 -2.00; Co 1.79 0.63 -2.00; Al -2.61 0.72 0.18; Al 2.61 -0.72 0.17"}}, {"site_under_the_outermost_atoms_Å": 2.1, "the_guest_lies": "in the site", "formation_energy_eV": {"rev-vdW-DF2": 1.35, "RPBE": 1.32, "BEEF-vdW": 1.44, "r²SCAN+rVV10": 1.39, "range": "0.12 eV, 9% of their mean size", "signs": "agree"}, "energy_over_that_at_4.1_Å_eV": {"rev-vdW-DF2": -1.5, "RPBE": -1.32, "BEEF-vdW": -1.36, "r²SCAN+rVV10": -1.73, "range": "0.41 eV, 28% of their mean size", "signs": "agree"}, "in_rev-vdW-DF2": {"move_off_the_site_Å": 0.47, "height_over_the_clean_face's_outermost_atoms_Å": -1.67, "nearest_neighbours_Å": {"Co": [2.38, 2.38, 2.81, 2.81], "Al": [2.64, 2.64, 2.65, 2.65, 2.72, 2.72, 2.83, 2.83]}, "bader_charge_e": 0.13, "largest_move_of_a_film_atom_Å": 0.56, "it_and_its_neighbours_Å": "Ta 0.00 0.00 -1.67; Co 1.77 0.63 -0.21; Co -1.77 -0.63 -0.21; Al -1.48 -2.13 -2.15; Al 1.48 2.13 -2.15; Al 2.51 -0.71 -2.14; Al -2.51 0.71 -2.14; Al -0.55 1.51 0.52; Al 0.55 -1.51 0.52; Co 0.93 -2.61 -2.11; Co -0.94 2.61 -2.11; Al -0.48 1.34 -4.12; Al 0.48 -1.34 -4.12"}}, {"site_under_the_outermost_atoms_Å": 4.1, "the_guest_lies": "in the site", "formation_energy_eV": {"rev-vdW-DF2": 2.85, "RPBE": 2.63, "BEEF-vdW": 2.8, "r²SCAN+rVV10": 3.13, "range": "0.50 eV, 18% of their mean size", "signs": "agree"}, "in_rev-vdW-DF2": {"move_off_the_site_Å": 0.2, "height_over_the_clean_face's_outermost_atoms_Å": -3.94, "nearest_neighbours_Å": {"Co": [2.6, 2.6, 2.79, 2.79, 2.92, 2.92], "Al": [2.61, 2.61, 2.62, 2.62, 2.62, 2.63, 2.69, 2.69]}, "bader_charge_e": -0.27, "largest_move_of_a_film_atom_Å": 0.32, "it_and_its_neighbours_Å": "Ta 0.00 0.00 -3.94; Co -1.81 -0.64 -2.19; Co 1.81 0.64 -2.19; Al 1.48 2.14 -4.11; Al -1.47 -2.14 -4.11; Al -0.52 1.47 -1.83; Al 0.52 -1.47 -1.83; Al -2.52 0.72 -4.11; Al 2.52 -0.73 -4.11; Al -0.49 1.38 -6.20; Al 0.49 -1.38 -6.19; Co -0.93 2.62 -4.08; Co 0.93 -2.63 -4.08; Co 1.87 0.66 -6.09; Co -1.87 -0.66 -6.09"}}], "doubts": ["Some of these results are doubtful; see the notes after them."], "notes_on_the_results": {"doubts": ["The state at 4.1 Å may be a magnet, as its test with spin gave no usable energy."]}, "run_times": ["rev-vdW-DF2 single points on a crystal at several volumes in VASP, 3 runs (1 to 2 atoms): 338 to 432 s each on 16 vCPUs (AMD EPYC).", "RPBE single points on a crystal at several volumes in VASP, 3 runs (1 to 2 atoms): 24 to 76 s each on 16 vCPUs (AMD EPYC).", "BEEF-vdW single points on a crystal at several volumes in VASP, 3 runs (1 to 2 atoms): 386 to 399 s each on 16 vCPUs (AMD EPYC).", "r²SCAN+rVV10 single points on a crystal at several volumes in VASP, 3 runs (1 to 2 atoms): 83 to 214 s each on 16 vCPUs (AMD EPYC).", "a search with the learned potential PET-MAD, 4 runs (72 atoms): 66 to 90 s each on 16 vCPUs (AMD EPYC).", "rev-vdW-DF2 relaxation of a slab in VASP, with the learned potential PET-MAD choosing the steps, 5 runs (72 atoms): 583 to 885 s each on 16 vCPUs (AMD EPYC, Intel Xeon).", "rev-vdW-DF2 single point on a slab in VASP, with Bader's charges by critic2, 4 runs (72 atoms): 402 to 710 s each on 16 vCPUs (AMD EPYC, Intel Xeon).", "RPBE, BEEF-vdW and r²SCAN+rVV10 single points on a slab in VASP, 4 runs (72 atoms): 2,036 to 3,101 s each on 16 vCPUs (AMD EPYC, Intel Xeon).", "rev-vdW-DF2 test for spin in VASP, 4 runs (72 atoms): 2,221 to 4,205 s each on 16 vCPUs (AMD EPYC, Intel Xeon)."]}